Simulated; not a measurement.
{"material": "amorphous Hf₀.₈Si₀.₂O₂ on InGaAs₂", "family": "amorphous insulators on silicon, germanium and other cubic channels", "design": {"channel": "InGaAs2", "host": "Hf", "guest": "Si", "share": 0.2, "nitrogen": 0}, "what": "one periodic stack of amorphous Hf₀.₈Si₀.₂O₂ and InGaAs₂(001), with two interfaces", "formula": "Ga24Hf36In24As40O102Si9", "method": "A stack is periodic, with two abrupt interfaces on InGaAs₂(001), and has no native oxide, interlayer, hydrogen or fixed charge. Both of the channel's faces end in Ga and In. The insulator has just enough extra anions to take the electrons of the faces' cut bonds. The channel is an unstrained, ordered cell of eight atoms, and not a random alloy. The insulator was melted and quenched between the faces by the learned potential PET-MAD, with every mass set to 25 u, under restraints that keep the channel whole, its back bonds free of anions, the anions apart and the film unpolarised. Then r²SCAN relaxed it for up to about eight steps at one k-point, with the channel's inner planes held, and lined up the two sides by the potentials at their atoms. The insulator's edges are medians over 6 cells of the glass alone, which PET-MAD quenched and r²SCAN relaxed. They are from PBE0 with 1/ε∞ of exact exchange, in one snapshot of PET-MAD's zero-point and 300 K vibrations. The channel's edges are HSE06's at r²SCAN's lattice, with the valence edge raised as spin–orbit coupling raises r²SCAN's. The code is our DFT code, but for the channel's lattice and spin–orbit shift and the glass's ε∞, which are VASP's.", "check_against_measurements": {"summary": "This method failed its check, against internal photoemission from one group on 12 channels and photoemission from seven groups on silicon. Between channels, a change in the insulator's conduction edge over the channel's valence edge was 0.68 eV off (root mean square), where 0.5 was allowed and predicting no change gives 0.70. A change of insulator was 0.69 eV off for electrons, against 0.64, and 0.87 for holes, against 0.92. Without silica, both were about twice as far off as predicting no change. Against internal photoemission, the conduction edges of insulators other than silica lay 0.5 eV too low on silicon, on average, and 0.5 eV too high on germanium. Barriers for holes were 0.7 eV too high on average, and Al₂O₃'s and HfO₂'s on silicon 0.9 to 2.3 eV too high. Nine of the alloy channels weren't compared, SiGe among them. The channel's gap, which the barrier for electrons subtracts, is unchecked, as are the density, the permittivity and the bonds.", "properties": {}}, "caveats": ["The potential feels no long-range field, and it sets where the ions near the interface end up, and so the interface's dipole. Melting eight pairs again in r²SCAN moved their mean barriers by up to 0.7 eV, and the standard errors leave that out.", "A stack has a gap if r²SCAN gives it over 0.3 eV at its one k-point. The others are averaged in, and the mean is unsound if they are the majority.", "By our own rule, a cell is partly crystallised if its cations' strongest Bragg peak is over half a perfect crystal's. Glassy ones have 0.15 to 0.4 of it, and some lie between.", "The hybrid's gaps of these glasses can miss those of real films by about 2 eV either way. Silica's is 9.9 eV against a measured 8.9 (Afanas'ev and Stesmans, 2000)."], "against_photoemission": "This very pair wasn't compared. In the check's HfO₂ on InGaAs₂, the insulator's conduction edge over the channel's valence edge is within 0.1 eV of one group's measured value, and the barrier for holes is 0.55 eV above what follows from that group's gap of the insulator. This design may miss by another amount.", "this_stack": {"electron_barrier_ev": 3.379, "hole_barrier_ev": 2.699, "r2scan_gap_at_one_k_point_ev": 1.226}, "mean_of_all_stacks": {"electron_barrier_ev": 3.099, "hole_barrier_ev": 2.979, "percent_with_a_gap": 100.0}, "partly_crystallised": false, "strongest_bragg_peak_of_the_cations": 0.189, "mean_atom_of_the_channel_faces": {"bonds_to_insulator_anions": 2.312, "bonds_to_insulator_cations": 0.062, "bonds_along_the_face": 0.0, "share_with_under_four_bonds": 0.0}, "largest_force_left_ev_angstrom": 0.11, "quench_ps": 13.8, "structure_from_learned_potential": {"lattice_angstrom": [[11.782, 0.0, 0.0], [0.0, 11.782, 0.0], [0.0, 0.0, 30.595]], "sites_fractional": [["Ga", 0.9952, 0.0257, 0.4767], ["In", 0.2385, 0.241, 0.4931], ["Ga", 0.9944, 0.4695, 0.4724], ["In", 0.1963, 0.7165, 0.4831], ["Ga", 0.5269, 0.0261, 0.4815], ["In", 0.7494, 0.255, 0.4839], ["Ga", 0.4704, 0.4767, 0.4838], ["In", 0.754, 0.7365, 0.4838], ["As", 0.1309, 0.3625, 0.4307], ["As", 0.3806, 0.126, 0.439], ["As", 0.102, 0.8761, 0.4365], ["As", 0.376, 0.6292, 0.4408], ["As", 0.6112, 0.3788, 0.4365], ["As", 0.8721, 0.1337, 0.4282], ["As", 0.6232, 0.8731, 0.4361], ["As", 0.8852, 0.6179, 0.4326], ["Ga", 0.0017, 0.2512, 0.3842], ["In", 0.2521, 0.0002, 0.3878], ["Ga", 0.9949, 0.7458, 0.3849], ["In", 0.2528, 0.5017, 0.3853], ["Ga", 0.4967, 0.2482, 0.3881], ["In", 0.7465, 0.9952, 0.3838], ["Ga", 0.5028, 0.7554, 0.3874], ["In", 0.7467, 0.498, 0.3853], ["As", 0.1151, 0.125, 0.3369], ["As", 0.385, 0.375, 0.3369], ["As", 0.1151, 0.625, 0.3369], ["As", 0.385, 0.875, 0.3369], ["As", 0.6151, 0.125, 0.3369], ["As", 0.885, 0.375, 0.3369], ["As", 0.6151, 0.625, 0.3369], ["As", 0.885, 0.875, 0.3369], ["Ga", 0.0, 0.0, 0.2888], ["In", 0.25, 0.25, 0.2888], ["Ga", 0.0, 0.5, 0.2888], ["In", 0.25, 0.75, 0.2888], ["Ga", 0.5, 0.0, 0.2888], ["In", 0.75, 0.25, 0.2888], ["Ga", 0.5, 0.5, 0.2888], ["In", 0.75, 0.75, 0.2888], ["As", 0.1151, 0.375, 0.2407], ["As", 0.385, 0.125, 0.2407], ["As", 0.1151, 0.875, 0.2407], ["As", 0.385, 0.625, 0.2407], ["As", 0.6151, 0.375, 0.2407], ["As", 0.885, 0.125, 0.2407], ["As", 0.6151, 0.875, 0.2407], ["As", 0.885, 0.625, 0.2407], ["Ga", 0.0, 0.25, 0.1925], ["In", 0.25, 0.0, 0.1925], ["Ga", 0.0, 0.75, 0.1925], ["In", 0.25, 0.5, 0.1925], ["Ga", 0.5, 0.25, 0.1925], ["In", 0.75, 0.0, 0.1925], ["Ga", 0.5, 0.75, 0.1925], ["In", 0.75, 0.5, 0.1925], ["As", 0.1151, 0.125, 0.1444], ["As", 0.385, 0.375, 0.1444], ["As", 0.1151, 0.625, 0.1444], ["As", 0.385, 0.875, 0.1444], ["As", 0.6151, 0.125, 0.1444], ["As", 0.885, 0.375, 0.1444], ["As", 0.6151, 0.625, 0.1444], ["As", 0.885, 0.875, 0.1444], ["Ga", 0.0043, 0.9984, 0.0988], ["In", 0.2518, 0.2542, 0.0931], ["Ga", 0.0027, 0.4911, 0.0953], ["In", 0.2577, 0.7448, 0.0957], ["Ga", 0.4973, 0.0045, 0.0986], ["In", 0.7555, 0.2505, 0.0968], ["Ga", 0.4992, 0.5062, 0.0961], ["In", 0.7392, 0.7572, 0.0935], ["As", 0.1225, 0.3798, 0.0377], ["As", 0.3982, 0.1332, 0.0459], ["As", 0.1268, 0.8804, 0.0509], ["As", 0.391, 0.6361, 0.04], ["As", 0.6236, 0.3866, 0.0527], ["As", 0.9015, 0.1274, 0.0517], ["As", 0.5882, 0.8794, 0.0491], ["As", 0.8755, 0.6095, 0.0518], ["Ga", 0.0406, 0.2118, 0.9978], ["In", 0.2576, 0.0112, 0.0006], ["Ga", 0.9799, 0.7612, 0.0194], ["In", 0.2477, 0.529, 0.9899], ["Ga", 0.5432, 0.2478, 0.0036], ["In", 0.7392, 0.007, 0.016], ["Ga", 0.4627, 0.7794, 0.9799], ["In", 0.7444, 0.5011, 0.9951], ["O", 0.309, 0.0661, 0.7948], ["O", 0.3664, 0.1843, 0.5653], ["O", 0.2778, 0.8185, 0.8841], ["O", 0.6135, 0.789, 0.9627], ["O", 0.964, 0.2131, 0.9448], ["Si", 0.4152, 0.3669, 0.9176], ["O", 0.4132, 0.466, 0.7391], ["O", 0.5971, 0.3712, 0.7068], ["O", 0.9523, 0.4297, 0.753], ["O", 0.5312, 0.0552, 0.6157], ["O", 0.9181, 0.9588, 0.7784], ["Hf", 0.8968, 0.2671, 0.6468], ["O", 0.1616, 0.6079, 0.7494], ["Hf", 0.8005, 0.1929, 0.8271], ["O", 0.9194, 0.1227, 0.6866], ["O", 0.2299, 0.4892, 0.6591], ["Hf", 0.8226, 0.4506, 0.7951], ["O", 0.5729, 0.7165, 0.5742], ["O", 0.2908, 0.4451, 0.5835], ["Hf", 0.3209, 0.6272, 0.8918], ["O", 0.4598, 0.3925, 0.6382], ["O", 0.2082, 0.3893, 0.7298], ["O", 0.9804, 0.9019, 0.7034], ["Hf", 0.8018, 0.6829, 0.8603], ["Hf", 0.2812, 0.4725, 0.7843], ["O", 0.0434, 0.3409, 0.6704], ["O", 0.137, 0.7475, 0.5562], ["O", 0.7163, 0.9707, 0.5729], ["O", 0.8531, 0.8517, 0.0079], ["O", 0.7672, 0.3652, 0.9514], ["O", 0.1623, 0.9562, 0.7537], ["O", 0.2193, 0.6705, 0.9484], ["O", 0.805, 0.4187, 0.6563], ["Si", 0.4627, 0.813, 0.7668], ["O", 0.9537, 0.7755, 0.8737], ["Hf", 0.0085, 0.0728, 0.74], ["O", 0.7129, 0.2991, 0.7868], ["Hf", 0.0669, 0.482, 0.7099], ["O", 0.9648, 0.357, 0.5935], ["O", 0.7934, 0.8029, 0.8108], ["O", 0.2788, 0.3189, 0.8111], ["Hf", 0.5656, 0.5516, 0.7324], ["Hf", 0.9021, 0.9406, 0.8438], ["O", 0.7258, 0.221, 0.6351], ["O", 0.9356, 0.1748, 0.786], ["O", 0.1475, 0.1191, 0.967], ["O", 0.4902, 0.6805, 0.76], ["O", 0.504, 0.5064, 0.5441], ["Hf", 0.6395, 0.3746, 0.6394], ["Hf", 0.1029, 0.767, 0.9134], ["O", 0.6661, 0.1656, 0.9837], ["Si", 0.0593, 0.6288, 0.557], ["O", 0.9875, 0.1515, 0.6072], ["O", 0.0277, 0.9288, 0.9293], ["Hf", 0.323, 0.0854, 0.6145], ["Hf", 0.3448, 0.3633, 0.6886], ["O", 0.3677, 0.056, 0.6774], ["O", 0.6332, 0.5537, 0.9419], ["O", 0.7343, 0.0331, 0.8269], ["Hf", 0.3491, 0.1902, 0.8405], ["O", 0.1247, 0.2082, 0.8606], ["O", 0.3561, 0.2526, 0.9015], ["O", 0.1752, 0.9916, 0.6068], ["O", 0.7059, 0.5436, 0.7652], ["O", 0.0867, 0.1383, 0.4996], ["Hf", 0.0699, 0.6289, 0.8098], ["O", 0.5654, 0.8738, 0.7927], ["O", 0.1748, 0.8, 0.6684], ["Si", 0.2564, 0.5533, 0.6128], ["O", 0.807, 0.0191, 0.9529], ["Si", 0.6123, 0.5893, 0.5589], ["Hf", 0.0209, 0.0123, 0.6432], ["Hf", 0.1362, 0.3568, 0.6116], ["Hf", 0.8508, 0.823, 0.7477], ["Hf", 0.8655, 0.8525, 0.9423], ["O", 0.599, 0.1015, 0.7219], ["O", 0.9082, 0.336, 0.8364], ["O", 0.8446, 0.822, 0.5292], ["Hf", 0.2242, 0.9241, 0.8184], ["O", 0.1183, 0.462, 0.8126], ["O", 0.6792, 0.5191, 0.5987], ["O", 0.1441, 0.2867, 0.553], ["O", 0.3401, 0.5699, 0.8327], ["O", 0.0739, 0.9791, 0.8494], ["O", 0.1325, 0.1876, 0.76], ["Hf", 0.1118, 0.7971, 0.7297], ["O", 0.4965, 0.2091, 0.8113], ["O", 0.9298, 0.6218, 0.5705], ["O", 0.9007, 0.1002, 0.8776], ["O", 0.9233, 0.3511, 0.5007], ["O", 0.995, 0.7256, 0.9602], ["O", 0.136, 0.0754, 0.6878], ["O", 0.3914, 0.2317, 0.7272], ["Hf", 0.5632, 0.2421, 0.7527], ["Hf", 0.8561, 0.5685, 0.6258], ["Hf", 0.2647, 0.1032, 0.7314], ["O", 0.1429, 0.6421, 0.8705], ["O", 0.6168, 0.1334, 0.5104], ["O", 0.3797, 0.3586, 0.505], ["Hf", 0.0651, 0.0965, 0.904], ["O", 0.8003, 0.2147, 0.5493], ["O", 0.6001, 0.8544, 0.6482], ["Si", 0.8502, 0.9314, 0.5594], ["O", 0.4511, 0.8803, 0.7206], ["O", 0.6276, 0.7252, 0.8717], ["O", 0.4891, 0.9334, 0.5264], ["O", 0.324, 0.4723, 0.9283], ["O", 0.1236, 0.7898, 0.7998], ["Hf", 0.6614, 0.1435, 0.5759], ["O", 0.9692, 0.7081, 0.7488], ["O", 0.74, 0.5108, 0.8578], ["O", 0.5854, 0.299, 0.5802], ["O", 0.365, 0.9076, 0.9565], ["O", 0.3184, 0.6706, 0.6098], ["O", 0.7797, 0.6952, 0.9266], ["O", 0.5019, 0.417, 0.881], ["O", 0.6861, 0.5995, 0.5151], ["O", 0.4974, 0.341, 0.9591], ["O", 0.9834, 0.5772, 0.6672], ["Si", 0.6214, 0.6899, 0.9252], ["O", 0.7812, 0.7101, 0.6421], ["Hf", 0.4244, 0.3446, 0.5693], ["O", 0.2613, 0.2512, 0.6409], ["Hf", 0.0679, 0.2929, 0.8093], ["O", 0.9223, 0.9179, 0.6045], ["Hf", 0.6303, 0.9015, 0.8489], ["O", 0.1229, 0.5515, 0.5946], ["O", 0.7108, 0.8045, 0.715], ["O", 0.3481, 0.8282, 0.7948], ["O", 0.4907, 0.9331, 0.8839], ["O", 0.7756, 0.889, 0.8868], ["Hf", 0.6623, 0.4137, 0.8998], ["Hf", 0.2308, 0.8202, 0.6095], ["O", 0.7129, 0.2464, 0.8837], ["Hf", 0.5262, 0.9914, 0.6826], ["Si", 0.3625, 0.9241, 0.9019], ["Hf", 0.7943, 0.1874, 0.9374], ["O", 0.5968, 0.632, 0.6776], ["O", 0.2894, 0.0287, 0.8804], ["O", 0.0843, 0.5802, 0.5075], ["O", 0.4625, 0.6864, 0.925], ["Hf", 0.9774, 0.2238, 0.5436], ["O", 0.9094, 0.5892, 0.8217], ["O", 0.9175, 0.031, 0.5307], ["Hf", 0.5448, 0.8825, 0.582], ["Si", 0.6705, 0.7468, 0.6693], ["O", 0.3769, 0.9039, 0.6051]]}, "structure_after_r2scan": {"lattice_angstrom": [[11.782, 0.0, 0.0], [0.0, 11.782, 0.0], [0.0, 0.0, 30.595]], "sites_fractional": [["Ga", 0.9902, 0.0168, 0.4763], ["In", 0.2352, 0.2271, 0.4955], ["Ga", 0.9901, 0.4604, 0.4718], ["In", 0.1912, 0.7086, 0.483], ["Ga", 0.5227, 0.0177, 0.4796], ["In", 0.7443, 0.2484, 0.483], ["Ga", 0.4637, 0.4694, 0.4819], ["In", 0.7485, 0.7252, 0.4832], ["As", 0.1294, 0.3539, 0.4316], ["As", 0.3776, 0.1218, 0.4381], ["As", 0.0991, 0.8691, 0.4361], ["As", 0.3722, 0.6262, 0.4406], ["As", 0.6068, 0.3728, 0.4358], ["As", 0.8707, 0.1292, 0.4278], ["As", 0.6207, 0.8657, 0.4357], ["As", 0.8841, 0.6123, 0.432], ["Ga", 0.9994, 0.2487, 0.3843], ["In", 0.2484, 0.9962, 0.3881], ["Ga", 0.9923, 0.7427, 0.3845], ["In", 0.2481, 0.4971, 0.3862], ["Ga", 0.4934, 0.2444, 0.3876], ["In", 0.7436, 0.9915, 0.3841], ["Ga", 0.4997, 0.7522, 0.387], ["In", 0.7428, 0.4941, 0.3856], ["As", 0.1151, 0.125, 0.3369], ["As", 0.385, 0.375, 0.3369], ["As", 0.1151, 0.625, 0.3369], ["As", 0.385, 0.875, 0.3369], ["As", 0.6151, 0.125, 0.3369], ["As", 0.885, 0.375, 0.3369], ["As", 0.6151, 0.625, 0.3369], ["As", 0.885, 0.875, 0.3369], ["Ga", 0.0, 0.0, 0.2888], ["In", 0.25, 0.25, 0.2888], ["Ga", 0.0, 0.5, 0.2888], ["In", 0.25, 0.75, 0.2888], ["Ga", 0.5, 0.0, 0.2888], ["In", 0.75, 0.25, 0.2888], ["Ga", 0.5, 0.5, 0.2888], ["In", 0.75, 0.75, 0.2888], ["As", 0.1151, 0.375, 0.2407], ["As", 0.385, 0.125, 0.2407], ["As", 0.1151, 0.875, 0.2407], ["As", 0.385, 0.625, 0.2407], ["As", 0.6151, 0.375, 0.2407], ["As", 0.885, 0.125, 0.2407], ["As", 0.6151, 0.875, 0.2407], ["As", 0.885, 0.625, 0.2407], ["Ga", 0.0, 0.25, 0.1925], ["In", 0.25, 0.0, 0.1925], ["Ga", 0.0, 0.75, 0.1925], ["In", 0.25, 0.5, 0.1925], ["Ga", 0.5, 0.25, 0.1925], ["In", 0.75, 0.0, 0.1925], ["Ga", 0.5, 0.75, 0.1925], ["In", 0.75, 0.5, 0.1925], ["As", 0.1151, 0.125, 0.1444], ["As", 0.385, 0.375, 0.1444], ["As", 0.1151, 0.625, 0.1444], ["As", 0.385, 0.875, 0.1444], ["As", 0.6151, 0.125, 0.1444], ["As", 0.885, 0.375, 0.1444], ["As", 0.6151, 0.625, 0.1444], ["As", 0.885, 0.875, 0.1444], ["Ga", 0.0037, 0.0003, 0.0989], ["In", 0.2514, 0.2538, 0.0928], ["Ga", 0.0035, 0.4888, 0.095], ["In", 0.2571, 0.7443, 0.0955], ["Ga", 0.4906, 0.0094, 0.098], ["In", 0.7482, 0.2606, 0.0951], ["Ga", 0.5033, 0.5032, 0.0942], ["In", 0.7451, 0.75, 0.0929], ["As", 0.1197, 0.3734, 0.0373], ["As", 0.4, 0.139, 0.0436], ["As", 0.1308, 0.8876, 0.0517], ["As", 0.3898, 0.6352, 0.0394], ["As", 0.6367, 0.4061, 0.0459], ["As", 0.9013, 0.1328, 0.0529], ["As", 0.5939, 0.8843, 0.0509], ["As", 0.8791, 0.6052, 0.0492], ["Ga", 0.0376, 0.2038, 0.9961], ["In", 0.2608, 0.0126, 0.9981], ["Ga", 0.9842, 0.7662, 0.0233], ["In", 0.2443, 0.5222, 0.9907], ["Ga", 0.5519, 0.2573, 0.0027], ["In", 0.7434, 0.0131, 0.0166], ["Ga", 0.4731, 0.7999, 0.9928], ["In", 0.7697, 0.5276, 0.9774], ["O", 0.2976, 0.0589, 0.792], ["O", 0.3497, 0.1755, 0.5605], ["O", 0.258, 0.8113, 0.8852], ["O", 0.593, 0.7608, 0.9578], ["O", 0.9596, 0.2099, 0.9438], ["Si", 0.4065, 0.3466, 0.9151], ["O", 0.4001, 0.4613, 0.735], ["O", 0.5819, 0.3585, 0.7036], ["O", 0.9392, 0.4078, 0.7532], ["O", 0.5168, 0.0459, 0.6125], ["O", 0.9147, 0.9402, 0.782], ["Hf", 0.8852, 0.2537, 0.646], ["O", 0.1423, 0.5934, 0.7462], ["Hf", 0.7828, 0.1766, 0.8259], ["O", 0.9076, 0.1091, 0.6856], ["O", 0.2195, 0.475, 0.6565], ["Hf", 0.8053, 0.4373, 0.7945], ["O", 0.5651, 0.7059, 0.5708], ["O", 0.2799, 0.4369, 0.5803], ["Hf", 0.2974, 0.5884, 0.8889], ["O", 0.4495, 0.3852, 0.6346], ["O", 0.1985, 0.3729, 0.7267], ["O", 0.9673, 0.8907, 0.7044], ["Hf", 0.8005, 0.6626, 0.8644], ["Hf", 0.2703, 0.4544, 0.7815], ["O", 0.0319, 0.3267, 0.6692], ["O", 0.1249, 0.7397, 0.5561], ["O", 0.7067, 0.9603, 0.5707], ["O", 0.8495, 0.8499, 0.0119], ["O", 0.765, 0.3657, 0.9461], ["O", 0.1552, 0.9436, 0.7516], ["O", 0.2044, 0.6468, 0.9453], ["O", 0.7928, 0.4054, 0.6548], ["Si", 0.4612, 0.8067, 0.7671], ["O", 0.9614, 0.7554, 0.8645], ["Hf", 0.995, 0.0566, 0.7402], ["O", 0.7004, 0.2841, 0.784], ["Hf", 0.053, 0.4653, 0.7101], ["O", 0.9531, 0.3456, 0.5928], ["O", 0.778, 0.7829, 0.8135], ["O", 0.2922, 0.3082, 0.8099], ["Hf", 0.5532, 0.5446, 0.7299], ["Hf", 0.902, 0.9265, 0.8481], ["O", 0.7144, 0.2084, 0.6329], ["O", 0.9139, 0.1597, 0.7832], ["O", 0.1398, 0.1072, 0.9642], ["O", 0.4866, 0.674, 0.7594], ["O", 0.4953, 0.4966, 0.5423], ["Hf", 0.6287, 0.3627, 0.6371], ["Hf", 0.0979, 0.7533, 0.9095], ["O", 0.6703, 0.1671, 0.984], ["Si", 0.049, 0.62, 0.5561], ["O", 0.9788, 0.1409, 0.6063], ["O", 0.0004, 0.922, 0.9184], ["Hf", 0.3159, 0.0738, 0.6118], ["Hf", 0.3386, 0.3538, 0.6861], ["O", 0.3556, 0.0446, 0.6751], ["O", 0.618, 0.5448, 0.9361], ["O", 0.732, 0.0116, 0.831], ["Hf", 0.3527, 0.1733, 0.8377], ["O", 0.1099, 0.208, 0.8583], ["O", 0.3533, 0.2286, 0.9006], ["O", 0.1668, 0.9818, 0.6063], ["O", 0.6949, 0.5279, 0.7612], ["O", 0.0824, 0.1268, 0.5002], ["Hf", 0.0579, 0.617, 0.8086], ["O", 0.5691, 0.8656, 0.7907], ["O", 0.1612, 0.7909, 0.6674], ["Si", 0.2459, 0.5426, 0.611], ["O", 0.799, 0.0116, 0.9517], ["Si", 0.6046, 0.578, 0.5567], ["Hf", 0.0099, 0.0016, 0.6428], ["Hf", 0.1253, 0.3457, 0.6112], ["Hf", 0.8352, 0.81, 0.7521], ["Hf", 0.8618, 0.8436, 0.9463], ["O", 0.5919, 0.0896, 0.7174], ["O", 0.8888, 0.319, 0.8356], ["O", 0.8397, 0.8128, 0.5275], ["Hf", 0.2186, 0.9138, 0.8165], ["O", 0.1071, 0.4451, 0.8089], ["O", 0.6703, 0.507, 0.5962], ["O", 0.1316, 0.2821, 0.5515], ["O", 0.319, 0.5623, 0.8269], ["O", 0.0722, 0.9797, 0.846], ["O", 0.1159, 0.1749, 0.7599], ["Hf", 0.0981, 0.7853, 0.7289], ["O", 0.4999, 0.1828, 0.8086], ["O", 0.9192, 0.6091, 0.5687], ["O", 0.8921, 0.0966, 0.8769], ["O", 0.9149, 0.3427, 0.499], ["O", 0.0054, 0.743, 0.9637], ["O", 0.1225, 0.0653, 0.6873], ["O", 0.383, 0.2212, 0.7248], ["Hf", 0.5543, 0.2276, 0.7491], ["Hf", 0.8463, 0.5544, 0.6244], ["Hf", 0.2504, 0.0964, 0.7296], ["O", 0.1288, 0.6185, 0.87], ["O", 0.6121, 0.1255, 0.5078], ["O", 0.3735, 0.3509, 0.5021], ["Hf", 0.057, 0.0951, 0.9006], ["O", 0.7909, 0.2075, 0.5486], ["O", 0.5918, 0.8445, 0.6459], ["Si", 0.8412, 0.9222, 0.5579], ["O", 0.4443, 0.8716, 0.7205], ["O", 0.6256, 0.7042, 0.8727], ["O", 0.483, 0.924, 0.5239], ["O", 0.3105, 0.4435, 0.929], ["O", 0.1281, 0.7728, 0.7974], ["Hf", 0.6515, 0.1332, 0.574], ["O", 0.9557, 0.699, 0.7523], ["O", 0.7246, 0.4937, 0.8556], ["O", 0.5732, 0.2868, 0.578], ["O", 0.3641, 0.9009, 0.9562], ["O", 0.307, 0.6605, 0.609], ["O", 0.8171, 0.6604, 0.9305], ["O", 0.4819, 0.4048, 0.8764], ["O", 0.6784, 0.5866, 0.5126], ["O", 0.5057, 0.3282, 0.9519], ["O", 0.9705, 0.5613, 0.667], ["Si", 0.5681, 0.668, 0.9196], ["O", 0.771, 0.6972, 0.6389], ["Hf", 0.4134, 0.3363, 0.567], ["O", 0.2543, 0.2396, 0.6384], ["Hf", 0.0421, 0.2822, 0.8062], ["O", 0.9121, 0.9088, 0.6031], ["Hf", 0.6304, 0.8776, 0.8484], ["O", 0.112, 0.5421, 0.5934], ["O", 0.7057, 0.7923, 0.7128], ["O", 0.3526, 0.8261, 0.7978], ["O", 0.4867, 0.9013, 0.8831], ["O", 0.7762, 0.8556, 0.8894], ["Hf", 0.6439, 0.3978, 0.8978], ["Hf", 0.22, 0.8103, 0.609], ["O", 0.6977, 0.2324, 0.8828], ["Hf", 0.5139, 0.9795, 0.6803], ["Si", 0.3578, 0.906, 0.9007], ["Hf", 0.791, 0.1832, 0.9353], ["O", 0.5858, 0.6242, 0.6752], ["O", 0.2965, 0.0149, 0.8766], ["O", 0.0775, 0.5733, 0.5065], ["O", 0.433, 0.6613, 0.9139], ["Hf", 0.968, 0.2143, 0.5427], ["O", 0.8986, 0.5691, 0.8217], ["O", 0.907, 0.023, 0.5291], ["Hf", 0.5351, 0.8708, 0.5796], ["Si", 0.6632, 0.7371, 0.6672], ["O", 0.3677, 0.8913, 0.6026]]}, "definitions": "The barrier for holes is the channel's valence edge less the insulator's, and that for electrons is the insulator's conduction edge less the channel's. By our own rule, the glass's valence edge passes over one filled level for every 20 anions, which in oxides usually puts it 0.2 to 0.7 eV under the highest, and with nitrogen can put it further. Its conduction edge passes over up to as many empty levels that are spread over fewer than ten atoms.", "run_times": ["r²SCAN and HSE06 on the channel's crystal in our DFT code (8 atoms): 279 s on 16 vCPUs (AMD EPYC).", "melt, quench and vibrations of the glass with PET-MAD, 6 runs (105 atoms): 2,193 to 2,435 s each on 4 vCPUs (AMD EPYC).", "r²SCAN relaxation of the glass in our DFT code, 6 runs (105 atoms): 224 to 977 s each on 16 vCPUs (AMD EPYC, Intel Xeon).", "levels of the glass in our DFT code, once with HSE06 and twice with dielectric-dependent PBE0, 6 runs (105 atoms): 405 to 776 s each on 16 vCPUs (AMD EPYC, Intel Xeon).", "melt and quench of the insulator on the channel with PET-MAD, 10 runs (235 atoms): 498 to 1,116 s each on 16 vCPUs (AMD EPYC, Intel Xeon).", "r²SCAN relaxation of the stack in our DFT code, 10 runs (235 atoms): 388 to 716 s each on 16 vCPUs (Intel Xeon)."]}